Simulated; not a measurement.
{"formula": "AuIn6Ge2", "space_group": "P-62m", "property": "Mössbauer parameters", "of": {"nucleus": "197Au"}, "method": {"name": "r²SCAN", "program": "dft", "known_error": "Those of linear gold(I) were 11 to 38% too small, and those of square-planar gold(III) up to 1.9 mm/s off, most of all where the measured one is near zero."}, "notes": ["Spin–orbit coupling is left out, which can move the gradients at and beside Au and In. In our tests it moved some heavy elements' by next to nothing, and Bi's in Bi₂Se₃ by over half.", "The line was fitted to shifts from −1.47 to +2.45 mm/s, so one outside that range may be further off."], "structure": {"cell": {"a": 7.556, "c": 4.29}, "sites": [["Au", "1a", 0, 0, 0], ["In", "3f", 0.3981, 0, 0], ["In", "3g", 0.741, 0, 0.5], ["Ge", "2d", "1/3", "2/3", 0.5]], "relaxed_in": "r²SCAN", "starting_structure": "a calculated one from the Alexandria database"}, "values": {"sites": {"Au": {"isomer_shift_mm_per_s": null, "quadrupole_splitting_mm_per_s": 0.35, "Vzz_1e21_V_per_m2": 3.28, "asymmetry": 0, "Vzz_axis": "along c"}}}, "ground_state": {"method": "r²SCAN", "program": "dft", "energy_above_hull_meV_per_atom": 112, "magnetic_order": "none"}, "notes_on_the_results": {"notes": ["The parameters are for atoms at rest. Velocities are for the γ ray of 77.3 keV. The splitting has the sign of eQVzz, for the ground level's tabulated quadrupole moment Q of +547 mb (Stone, IAEA, INDC(NDS)-0833, 2021).", "At Au the isomer shift comes out as +3.44 mm/s.", "By Löwdin's projections in the DFT code, Au's d orbitals hold 9.59 electrons, and dxy + dx²−y² − (dxz + dyz)/2 − dz² is +0.01, with z along the axis of Vzz. These counts move charge from anions to cations, so they compare only between sites with like neighbours, and to about 0.03 electron. A positive imbalance makes Vzz more positive, but uneven p orbitals, which aren't counted, often outweigh it.", "The isomer shift is against a source in Pt, from the density at the nucleus by a straight line that is fitted to the measured shifts of 12 sites. It misses those by nearly a fifth of their range, so the shift isn't given as a value."]}, "run_times": {"this_property": ["r²SCAN single point with electric field gradients (9 atoms, 2,299 k-points): 50 s on 4 vCPUs (Intel Xeon).", "r²SCAN single point with electric field gradients on a coarser k-mesh as a check (9 atoms, 1,215 k-points): 56 s on 4 vCPUs (Intel Xeon).", "r²SCAN single point (9 atoms, 588 k-points): 71 s on 4 vCPUs (Intel Xeon).", "Together these used 12 vCPU-minutes."]}}